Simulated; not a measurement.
{"formula": "ScZr2Sn2", "space_group": "P4/mbm", "property": "Mössbauer parameters", "of": {"nucleus": "119Sn"}, "method": {"name": "r²SCAN", "program": "dft", "known_error": "In our tests its isomer shifts missed 27 measured ones by 0.12 mm/s on average, and its splittings were typically a quarter off, and too large for tin(II)."}, "notes": ["The parameters are for atoms at rest. Velocities are for the γ ray of 23.87 keV. The splitting has the sign of eQVzz, for the excited level's tabulated quadrupole moment Q of −132 mb (Stone, IAEA, INDC(NDS)-0833, 2021).", "The hyperfine field rests on the calculated magnetic order, leaves out its orbital and dipolar parts, and isn't given as a value. At Sb in Pd₂MnSb it was 15% too large (Phys. Rev. C 13, OSTI 7362589).", "The isomer shift is against CaSnO₃ or SnO₂, from the density at the nucleus by a straight line that is fitted to the measured shifts of 27 sites. How well it ranks similar crystals hasn't been tested.", "Spin–orbit coupling is left out, which can move the gradients at and beside Sn. In our tests it moved some heavy elements' by next to nothing, and Bi's in Bi₂Se₃ by over half.", "The gradients are those of the magnetic state, whose order, uneven filling of the orbitals or slight distortion can give a site a gradient or an asymmetry that the structure's symmetry forbids."], "caution": "The crystal's structure or ground state is in some doubt; see the notes after the results.", "structure": {"cell": {"a": 7.647, "c": 3.955}, "sites": [["Sc", "2a", 0, 0, 0], ["Zr", "4h", 0.1625, 0.6625, 0.5], ["Sn", "4g", 0.3615, 0.8615, 0]], "relaxed_in": "r²SCAN", "starting_structure": "a calculated one from the Alexandria database"}, "values": {"sites": {"Sn": {"isomer_shift_mm_per_s": 1.73, "quadrupole_splitting_mm_per_s": -0.74, "Vzz_1e21_V_per_m2": 8.86, "asymmetry": 0.15, "Vzz_axis": "at right angles to c (towards a neighbouring Sn)", "contact_hyperfine_field_T": null}}}, "ground_state": {"method": "r²SCAN", "program": "dft", "energy_above_hull_meV_per_atom": 92, "magnetic_order": "antiferromagnetic", "kind_of_order_is_decided_in_this_method": false}, "notes_on_the_results": {"notes": ["At Sn the calculation gives a contact hyperfine field of size 1.9 T.", "By Löwdin's projections, Sn's valence shell holds 1.33 s and 3.18 p electrons, of which the p orbital along the axis of Vzz holds 0.95 electrons, and the two across it 1.11 each on average. These counts move charge from anions to cations, so they compare only between sites with like neighbours, and to about 0.03 electron. In our tests an imbalance of under 0.2 electron followed the gradient poorly. In a few test crystals an s electron was worth about +3.6 mm/s of shift, and a p electron −0.4.", "The remaining notes are on the crystal's structure and ground state.", "The magnetic order is undecided, since the lowest states are too close to rank with confidence. DFT often gives a metal weak moments that the real one lacks, so this one's may not be real."]}, "run_times": {"this_property": ["r²SCAN single point with electric field gradients, 2 runs (10 atoms, spin-polarised): 2.4 min (784 k-points) and 4.0 min (1,782 k-points) on 16 vCPUs (Intel Xeon).", "r²SCAN single point (10 atoms, 400 k-points, spin-polarised): 74 s on 16 vCPUs (Intel Xeon).", "Together these used 2.0 vCPU-hours."]}}